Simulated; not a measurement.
{"property": "adsorption energy", "adsorbate": "F", "adsorbate_name": "fluorine atom", "adsorbate_formula": "F", "surface": "bare amorphous InGaZnO₄", "series": ["Adsorption of single atoms on bare amorphous InGaZnO₄, changing the element", "Adsorption of the radicals CH3, NH2, OH and F on bare amorphous InGaZnO₄, changing the element"], "definition": "The energy of the slab with one adsorbate, less those of the relaxed clean slab and the free adsorbate, so that a negative one means binding. It has no zero-point, thermal or spin–orbit term.", "method": "Plane-wave PAW DFT, with a dipole correction and Gaussian smearing of 0.01 eV, extrapolated to none. r²SCAN+rVV10 relaxed the slabs at a cutoff of 570 eV with the Γ point. rev-vdW-DF2, RPBE-D3, HSE06-D3 and ωB97M-V are self-consistent single points on those structures, at 510 eV (570 for ωB97M-V). D3 is the dftd3 library's, with zero damping for RPBE and Becke–Johnson damping for HSE06. The free adsorbate is in a box, at Γ. The DFT code's cutoffs are the middle of a smooth edge, and its single points have its search for lower electronic states. Its runs with the adsorbate are spin-polarised, with the total moment held.", "slab": "The slab was cut from a glass that the learned potential PET-MAD-S 1.6 quenched from the melt, and that r²SCAN+rVV10 relaxed to zero stress. Its lower part is held, and carries three split water molecules. That potential placed the water, and annealed the slab, and r²SCAN+rVV10 then chose among several forms. Its cell has 51 O, 12 Zn, 12 In, 12 Ga and 6 H, and one adsorbate on one side, which is 0.86 per nm².", "search": "The learned potential PET-MAD with D3 proposed poses from 64 starts and 8 further moves. DFT took a few steps in 10 trials, and went on to relax 4. The search didn't look for reactions with the surface or for sites beneath it, which may lie lower. Starts were put in contact, so a barrier may lie between the gas and a structure here.", "known_errors": "Against 25 measured energies of small molecules on bare MgO, TiO₂ and ZnO, r²SCAN+rVV10 passed our check. It missed them by 0.12 eV on average (20% of their mean), always binding too strongly, and changes between like cases by 0.08 eV (23%). The other methods' errors in the energies were 9% in rev-vdW-DF2, 17% in RPBE-D3, 24% in HSE06-D3 and 19% in ωB97M-V. None of those adsorbates had F, so this case counts as unchecked. In 76 adsorptions of molecules on silicon and, less often, its oxide and nitride, mostly weak ones, the mean differences from our values corrected to CCSD(T) were 8% (0.05 eV) for r²SCAN+rVV10, 10% for rev-vdW-DF2, 12% for ωB97M-V, 15% for RPBE-D3 and 17% for HSE06-D3. In 70 random cases, two searches that were at least as thorough as this one differed by over 0.05 eV in five (by up to 1.2 eV, or about 50%), and in a sixth only one of them found a minimum with the molecule whole. So a lower structure is missed in a few per cent or more. In 25 cases, 1.3 to 2 times the area moved the energy by 0.02 eV on average (1%), and 0.19 at most. In 27 cases on nine crystalline faces, a slab half as thick again moved it by 0.01 eV on average (1%) and 0.08 at most, but on rutile TiO₂(110) the thickness moved it by up to 0.3 eV (12%). ", "notes": ["This is one patch of 1.2 nm² of one glass, whose sites differ from each other and from other patches'."], "adsorption_energy_eV": {"r²SCAN+rVV10": -2.83, "rev-vdW-DF2": -2.81, "RPBE-D3": -2.49, "HSE06-D3": -2.43, "ωB97M-V": -2.38}, "the_same_from_half_of_F2_eV": {"r²SCAN+rVV10": -1.96, "rev-vdW-DF2": -1.64, "RPBE-D3": -1.51, "HSE06-D3": -1.66, "ωB97M-V": -1.56}, "in_r²SCAN+rVV10": {"geometry": {"about": "A bond here is a distance within 0.4 Å of the sum of two covalent radii, or 0.3 Å with H.", "binding": "It is bonded to 1 Ga of the surface.", "bonds_to_the_surface": {"adsorbate F to surface Ga (which had bonds to 4 O)": {"ang": [1.8], "bond_index_ICOBI": [0.56]}}, "height_of_its_lowest_F_over_the_outermost_O_ang": -1.09, "largest_move_in_the_slab_but_for_H_ang": {"Ga": 0.54}, "shortest_distance_to_its_periodic_images_ang": 10.76}, "parts_of_the_energy_eV": {"straining_the_slab": 2.05, "joining_the_two_in_those_shapes": -4.88}, "rVV10's_term_within_the_whole_eV": -0.09, "bader_charges_e": {"net_on_the_adsorbate's_atoms": -0.77, "at_its_closest_bonds_before_and_after": {"surface Ga (which had bonds to 4 O)": [1.89, 2.01]}}, "shift_of_the_vacuum_level_on_adsorption_eV": -0.03, "moments_muB": {"free_adsorbate": 1.0, "clean_slab": 0.0, "slab_with_the_adsorbate": 1.0, "of_which_on_the_adsorbate_by_hirshfeld": 0.0, "largest_on_an_atom_of_the_slab": {"O": 0.48}}, "vibrations": {"about": "Harmonic and unscaled. The slab is fixed but for atoms bonded to the adsorbate (unless 6.5 or more times as heavy as their partner), so some modes are partly the slab's. The zero-point change is with all of it fixed. The adsorbed list has only modes with over 12% of their kinetic energy on the adsorbate. Modes against the surface are rough, and those under 100 cm⁻¹ aren't listed.", "adsorbed_per_cm": [584], "change_of_zero_point_energy_on_adsorption_eV": 0.05}, "other_relaxed_structures": [{"binding": "It is bonded to 2 Zn of the surface.", "closest_bonds": ["adsorbate F to surface Zn (which had bonds to 3 O), 1.95 Å", "adsorbate F to surface Zn (which had bonds to 3 O), 2.00 Å"], "energy_from_the_same_zero_eV": -2.81}, {"binding": "It is bonded to 1 In and 1 Zn of the surface.", "closest_bonds": ["adsorbate F to surface In (which had bonds to 4 O), 2.12 Å", "adsorbate F to surface Zn (which had bonds to 3 O), 1.94 Å"], "energy_from_the_same_zero_eV": -2.79}], "structure": {"about": "In Å, from the slab's nearest atom, with z along the outward normal.", "cell_ang": [[10.829, 0.0, 0.0], [0.318, 10.751, 0.0], [0.0, 0.0, 28.0]], "adsorbate": ["F -1.59 0.55 0.66"], "nearest_atoms_of_the_slab": ["Ga 0.00 0.00 0.00", "Zn -2.68 -0.62 -1.18", "O -0.81 -0.76 -1.49", "O -4.14 -0.41 0.02", "O 0.87 1.54 -0.47", "O 0.81 -1.25 1.12", "Zn -4.61 1.33 -0.55", "O -1.90 3.39 -1.73", "O -3.73 1.20 -2.32", "In 0.12 2.86 -1.95"]}}, "orbital_levels_from_the_vacuum_eV": {"about": "A thin slab's edges differ from a thick crystal's, and may be those of either face. An empty level within 1.2 eV of the vacuum is left out.", "r²SCAN+rVV10": {"clean_slab_over_the_whole_zone": {"highest_filled": -7.22, "lowest_empty": -5.28}, "free_adsorbate": {"highest_filled": -10.74, "lowest_empty": -8.07}, "with_the_adsorbate_on_the_mesh": {"highest_filled": -7.18, "lowest_empty": -6.43, "shares_of_those_on_the_adsorbate": [0.0, 0.0]}}, "HSE06": {"clean_slab_over_the_whole_zone": {"highest_filled": -8.01, "lowest_empty": -4.99}, "free_adsorbate": {"highest_filled": -12.13, "lowest_empty": -7.11}, "with_the_adsorbate_on_the_mesh": {"highest_filled": -7.98, "lowest_empty": -5.93, "shares_of_those_on_the_adsorbate": [0.0, 0.0]}}}, "runs_below": "They are those on the slab with its adsorbate, and any that ran out of memory. The references' had like inputs, and are left out with their warnings. The first steps were stopped after six on purpose, which the DFT code can call a failure.", "run_times": ["search for poses with the learned potential PET-MAD-S 1.6.0 and D3 (94 atoms): 548 s on 16 vCPUs (AMD EPYC).", "r²SCAN+rVV10 first steps from several poses in the DFT code, 3 runs (94 atoms): 247 to 736 s each on 8 vCPUs (AMD EPYC).", "r²SCAN+rVV10 relaxation (94 atoms): 123 s on 8 vCPUs (AMD EPYC).", "r²SCAN+rVV10 forces at displaced structures, for vibrations, in the DFT code (94 atoms): 661 s on 8 vCPUs (AMD EPYC).", "r²SCAN+rVV10 single point, 3 runs (94 atoms): 182 to 327 s each on 8 vCPUs (AMD EPYC).", "rev-vdW-DF2 and RPBE single points (94 atoms): 237 s on 8 vCPUs (AMD EPYC).", "HSE06 single point (94 atoms): 30 s on one H200.", "ωB97M-V single point (94 atoms): 41 s on one H200."]}